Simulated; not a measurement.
{"formula": "AgCuIrF6", "space_group": "P4_2nm", "property": "electric field gradients and quadrupole couplings", "method": {"name": "r²SCAN", "program": "dft", "known_error": "These runs use the DFT code's usual PAW data, as the ground state did."}, "notes": ["The gradients are for atoms at rest. Vzz is the tensor's principal value of largest size. A coupling is the size of eQVzz/h, for the isotope's tabulated quadrupole moment Q (Stone, IAEA, INDC(NDS)-0833, 2021). A site's number counts its element's sites in the structure's order.", "Spin–orbit coupling is left out, which can move the gradients at and beside Ir. In our tests it moved some heavy elements' by next to nothing, and Bi's in Bi₂Se₃ by over half.", "The gradients are those of the magnetic state, whose order, uneven filling of the orbitals or slight distortion can give a site a gradient or an asymmetry that the structure's symmetry forbids. Where it makes a site's atoms differ, the largest is given. An NQR line leaves out the hyperfine field of that order, which would split it.", "The remaining notes are on the crystal's structure and ground state.", "Without a U, r²SCAN can turn an insulating oxide or halide with moments into a metal.", "r²SCAN can give a metal moments that are too large, or that the real one lacks, and can choose the wrong order."], "caution": "Some of these results are doubtful; see the notes after them.", "structure": {"cell": {"a": 4.901, "c": 10.076}, "sites": [["Ag", "2a", 0, 0, 0], ["Cu", "2a", 0, 0, 0.3268], ["Ir", "2a", 0, 0, 0.6703], ["F", "4c", 0.1741, 0.1741, 0.514], ["F", "4c", 0.2091, 0.2091, 0.8145], ["F", "4c", 0.2129, 0.2129, 0.1801]], "relaxed_in": "r²SCAN", "starting_structure": "a calculated one from the Alexandria database"}, "values": {"sites": {"Ag": {"Vzz_1e21_V_per_m2": 1.99, "asymmetry": 0.7}, "Cu": {"Vzz_1e21_V_per_m2": 18.6, "asymmetry": 0.16, "isotope": "63Cu", "quadrupole_coupling_size_MHz": 99.2, "highest_NQR_line_MHz": 49.8}, "Ir": {"Vzz_1e21_V_per_m2": -12.4, "asymmetry": 0.7, "Vzz_axis": "at right angles to c (towards a neighbouring F)", "isotope": "191Ir", "quadrupole_coupling_size_MHz": 245, "highest_NQR_line_MHz": 132}, "F1": {"Vzz_1e21_V_per_m2": 15.6, "asymmetry": 0.57}, "F2": {"Vzz_1e21_V_per_m2": 15.6, "asymmetry": 0.56}, "F3": {"Vzz_1e21_V_per_m2": 16.3, "asymmetry": 0.53}}}, "ground_state": {"method": "r²SCAN", "program": "dft", "energy_above_hull_meV_per_atom": 92, "magnetic_order": "ferromagnetic"}, "notes_on_the_results": {"notes": ["By Löwdin's projections in the DFT code, Ir's d orbitals hold 7.04 electrons, and dxy + dx²−y² − (dxz + dyz)/2 − dz² is −0.06, with z along the axis of Vzz. These counts move charge from anions to cations, so they compare only between sites with like neighbours, and to about 0.03 electron. A positive imbalance makes Vzz more positive, but uneven p orbitals, which aren't counted, often outweigh it.", "The gradient at Ir is less sure than the known error says.", "At Ag, Cu, F1, F2 and F3, a coarser mesh of k-points may change the gradient by up to a quarter, or by 0.04 × 10²¹ V/m² where it is small.", "The remaining notes are on the crystal's structure and ground state.", "Spin–orbit coupling takes the ground state's density of states at the Fermi level from 0.40 to 0.62 per eV per atom. So large a change may come from a sharp peak, and is then unreliable."]}, "run_times": {"this_property": ["r²SCAN single point with electric field gradients (18 atoms, 810 k-points, spin-polarised): 64 s on 16 vCPUs (Intel Xeon).", "r²SCAN single point with electric field gradients on a coarser k-mesh as a check (18 atoms, 384 k-points, spin-polarised): 11 min on 4 vCPUs (Intel Xeon).", "r²SCAN single point (18 atoms, 400 k-points, spin-polarised): 66 s on 16 vCPUs (AMD EPYC).", "Together these used 79 vCPU-minutes."]}}